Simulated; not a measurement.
{"formula": "Lu2Sn2O7", "space_group": "Fd-3m", "property": "point defect", "of": {"defect": "Zr on Lu's site"}, "method": {"name": "HSE06 supercell at one k-point, with the atoms held where r²SCAN left them after a search in PBEsol, and corrected for its size", "program": "VASP 6.6.1, with our DFT code for the band gap and the permittivities, and pydefect 0.10.1 for the correction", "known_error": "Twenty donors' levels were 0.13 eV from measured ones on average, but the eight deeper than 0.1 eV were 0.3 off and the worst 1.2."}, "notes": ["Charges from +1 to −1 were calculated, in a supercell of 88 atoms whose images lie 10.3 Å apart. There, at one mean-value k-point, away from Γ, VASP relaxed eleven defect structures with PBEsol, and then, with r²SCAN, the best at each charge that the defect held. A relaxation stops, often at its first step in the second functional, once it is predicted to gain under 4 meV more in the first or 8 meV in the second, and that gain is counted. One that runs out of steps may have up to 50 meV left. The size correction (after Kumagai and Oba) uses a static permittivity of 21.", "Only the nearest neighbours are listed, so longer bonds may be left out.", "The remaining notes are on the crystal's structure and ground state.", "The gap in r²SCAN is typically 20 to 30% too narrow, by our tests."], "caution": "Some of these results are doubtful; see the notes after them.", "values": {"host_band_gap_eV": 4.42, "stable_charges": null, "transition_levels": [{"charges": "+1/-1", "above_valence_band_eV": null, "below_conduction_band_eV": null}]}, "structure": {"origin_choice": 2, "cell": {"a": 10.3}, "sites": [["Lu", "16c", 0, 0, 0], ["Sn", "16d", 0.5, 0.5, 0.5], ["O", "8a", 0.125, 0.125, 0.125], ["O", "48f", 0.4098, 0.125, 0.125]], "relaxed_in": "r²SCAN", "starting_structure": "a calculated one from the Materials Project"}, "ground_state": {"method": "r²SCAN", "program": "our DFT code", "energy_above_hull_meV_per_atom": 0, "magnetic_order": "none"}, "notes_on_the_results": {"notes": ["VASP then ran HSE06 on three of the defect's structures and on the perfect cell, with the atoms held. Those are the states that were stable in r²SCAN or might become so, with any other spin that lay lowest in PBEsol but that neither of the two could hold, and the hybrid hasn't tested any other charge. The valence-band top is the perfect cell's highest level, moved by r²SCAN's step from its k-point to the true top, and the gap of 4.4 eV is HSE06's by our DFT code. These values leave out spin–orbit coupling, which narrows the ground state's gap by 0.02 eV.", "As the Fermi level rises through the gap, the defect's charge seems to go from +1 to −1. (+1/−1) isn't settled: at a charge of 0, the study in r²SCAN, with self-interaction taken out, traps its electron, and the hybrid binds it less than that study does, and by under 0.6 eV if at all, on a structure from that study. Whatever that state's energy, the charges +1 and −1 cross 4.16 eV above the valence-band top and 0.26 eV below the conduction-band bottom, so the donor level is at least that deep. The charge of −1 may not be stable at all, since the state at a charge of 0 may lie lower.", "Counting from the valence-band top, the study from r²SCAN's energies, in the same gap, has (+1/0) at 4.05 eV; (0/−1) at 4.18 eV. That study's energy at a charge of 0 isn't plain r²SCAN's, whose self-interaction tends to spread a carrier. The trapped electron's energy is taken from its orbital, as calculated in the same structure without that carrier.", "At a charge of +1, it has 8 O at 2.11 to 2.43 Å, where Lu had 8 O at 2.23 to 2.45 Å. At a charge of −1, it has 7 O at 1.98 to 2.36 Å, where Lu had 8 O at 2.23 to 2.45 Å (of which 1 O is now 3.14 Å away), and one O atom has moved 0.9 Å towards the defect's site.", "With self-interaction taken out, the study in r²SCAN traps an electron 0.37 eV from the conduction-band bottom, at a charge of 0. Methods can differ by half an eV or more on such a carrier, even on one structure.", "Where Zr has a partly filled d or f shell, its levels are less sure, since its structures and spins come from semilocal functionals, and a hybrid too can misplace such a shell. At a charge of −1 the extra electrons spread widely from each of the search's usual starting structures that settled in PBEsol, whose conduction band lies too low. So four distorted starting structures were relaxed again at a k-point where that band lies 1.01 eV higher. The lowest structure that kept those electrons localised was relaxed in r²SCAN at the usual k-point, and kept them there too.", "These further numbers aren't settled. A state at a charge of 0 isn't counted, since a carrier is bound less than in r²SCAN with its self-interaction taken out. If it is counted, then by HSE06's own states, at +1, 0 and −1, (+1/0) lies 0.21 eV inside the conduction band.", "HSE06 often makes so wide a gap too narrow, by a few tenths of an eV or, in the widest, by over 2 eV, so levels may lie further from one edge or both than is given, and one just inside the true gap may be missed."]}, "run_times": {"this_property": ["Our DFT code, r²SCAN single point (22 atoms, 4×4×4 k-mesh): 11 s on 4 vCPUs (AMD EPYC).", "Our DFT code, HSE06 single point (22 atoms, 3×3×3 k-mesh): 21 s on 16 vCPUs (AMD EPYC).", "Our DFT code, r²SCAN single point with band energies (22 atoms, 4×4×4 k-mesh, bands at 4 k-points): 11 s on 4 vCPUs (AMD EPYC).", "Our DFT code, r²SCAN DFPT Γ-point phonons, permittivity and Born charges with their ground state (22 atoms, 4×4×4 k-mesh, further k-points of its own for the field's response): 65 s on 16 vCPUs (AMD EPYC).", "pydefect, finite-size charge corrections, 19 runs: 2 to 5 s each on 4 vCPUs, summing to 59 s.", "Its runs, timed or not, include those on the perfect crystal, and the semilocal search for the defect's structures."]}}